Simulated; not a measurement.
{"formula": "C6H8MnO4", "space_group": "C2/c", "property": "band gap", "method": {"name": "HSE06, without phonons or spin–orbit coupling", "program": "dft", "known_error": "We have no test on such salts of divalent manganese, and in our tests on ten ionic halides without moments, to which it gave 4 to 6 eV, HSE06 was 1.1 to 2.6 eV narrower than the measured band gap."}, "notes": ["Excitations within a partly filled d shell can absorb light far below this gap.", "Coordinates of k are in the reciprocal axes of the conventional cell.", "The remaining notes are on the crystal's structure and ground state.", "r²SCAN+rVV10 can choose the wrong magnetic order, or give one to a crystal that really has none."], "structure": {"cell": {"a": 13.629, "b": 11.492, "c": 4.813, "beta": 108.81}, "sites": [["Mn", "4e", 0, 0.0762, 0.25], ["H", "8f", 0.0836, 0.3465, 0.1452], ["H", "8f", 0.1204, 0.3968, 0.8443], ["H", "8f", 0.2029, 0.4196, 0.2097], ["H", "8f", 0.2296, 0.2041, 0.2738], ["C", "8f", 0.1271, 0.1589, 0.8539], ["C", "8f", 0.149, 0.3585, 0.0635], ["C", "8f", 0.2032, 0.2425, 0.0546], ["O", "8f", 0.0987, 0.0708, 0.9711], ["O", "8f", 0.0957, 0.1801, 0.5837]], "relaxed_in": "r²SCAN+rVV10", "starting_structure": "a measured one from the Crystallography Open Database"}, "values": {"band_gap_eV": 5.06, "gap_type": "indirect", "valence_top_at": "Γ", "conduction_bottom_at": "zone-boundary point k = (1, 0, 0)", "least_direct_gap_eV": 5.14, "least_direct_gap_at": "zone-boundary point k = (0.5, 0.5, −0.5)"}, "ground_state": {"method": "r²SCAN+rVV10", "program": "dft", "energy_above_hull_meV_per_atom": 103, "band_gap_eV": 3.17, "magnetic_order": "antiferromagnetic"}, "run_times": {"this_property": ["HSE06 single point with band energies (38 atoms, 18 k-points, bands at 7 k-points, spin-polarised): 1.7 min on 16 vCPUs (AMD EPYC)."]}}